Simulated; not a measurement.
{"formula": "Zr2Mo3Co", "space_group": "R-3m", "property": "electric field gradients and quadrupole couplings", "method": {"name": "r²SCAN", "program": "dft", "known_error": "In our tests on 74 crystals, none a known magnet or with a U, 83 quadrupole couplings lay typically 10% from the measured ones, but small ones can be far off, and in four salts with nearly degenerate d orbitals Fe's Mössbauer splittings were mostly 1.6 to 3 times too large."}, "notes": ["The gradients are for atoms at rest. Vzz is the tensor's principal value of largest size. A coupling is the size of eQVzz/h, for the isotope's tabulated quadrupole moment Q (Stone, IAEA, INDC(NDS)-0833, 2021).", "The remaining notes are on the crystal's structure and ground state.", "r²SCAN puts the magnetic metals Cr, Fe and Co too low in energy beside many of their compounds, so one that has been made can seem unstable, most of all where that element is among its competing phases.", "r²SCAN can give a metal moments that are too large, or that the real one lacks, and can choose the wrong order."], "caution": "Some of these results are doubtful; see the notes after them.", "structure": {"cell": {"a": 5.205, "c": 13.212}, "sites": [["Zr", "6c", 0, 0, 0.3739], ["Mo", "9d", 0.5, 0, 0.5], ["Co", "3a", 0, 0, 0]], "relaxed_in": "r²SCAN", "starting_structure": "a calculated one from the Alexandria database"}, "values": {"sites": {"Zr": {"Vzz_1e21_V_per_m2": -3.51, "asymmetry": 0.04, "isotope": "91Zr", "quadrupole_coupling_size_MHz": 14.9, "highest_NQR_line_MHz": 4.48}, "Mo": {"Vzz_1e21_V_per_m2": -5.23, "asymmetry": 0.64, "isotope": "95Mo", "quadrupole_coupling_size_MHz": 2.78, "highest_NQR_line_MHz": 0.78}, "Co": {"Vzz_1e21_V_per_m2": -4.2, "asymmetry": 0.48, "Vzz_axis": "along c", "isotope": "59Co", "quadrupole_coupling_size_MHz": 42.6, "highest_NQR_line_MHz": 8.91}}}, "ground_state": {"method": "r²SCAN", "program": "dft", "energy_above_hull_meV_per_atom": 83, "magnetic_order": "antiferromagnetic"}, "notes_on_the_results": {"notes": ["By Löwdin's projections, Co's d orbitals hold 7.69 electrons, and dxy + dx²−y² − (dxz + dyz)/2 − dz² is −0.03, with z along the axis of Vzz. These counts move charge from anions to cations, so they compare only between sites with like neighbours, and to about 0.03 electron. A positive imbalance makes Vzz more positive, but uneven p orbitals, which aren't counted, often outweigh it.", "At Zr and Mo, a coarser mesh of k-points may change the gradient by up to a quarter, or by 0.04 × 10²¹ V/m² where it is small.", "The gradients are those of the magnetic state, whose order, uneven filling of the orbitals or slight distortion can give a site a gradient or an asymmetry that the structure's symmetry forbids. Where it makes a site's atoms differ, the largest is given. Vzz runs from −5.23 to −4.97 at Mo. An NQR line leaves out the hyperfine field of that order, which would split it.", "The remaining notes are on the crystal's structure and ground state.", "Another structure of this formula, one from the Materials Project in space group P6_3/mmc, lies 6 meV per atom below the crystal.", "In its magnetic order, a distortion strains the crystal by up to 0.3%, which is averaged out in the structure that is given."]}, "run_times": {"this_property": ["r²SCAN single point with electric field gradients, 2 runs (12 atoms, spin-polarised): 79 s (480 k-points) and 2.5 min (864 k-points) on 16 vCPUs.", "r²SCAN single point (12 atoms, 512 k-points, spin-polarised): 2.0 min on 16 vCPUs (Intel Xeon).", "Together these used 92 vCPU-minutes."]}}